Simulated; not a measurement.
{"material": "amorphous Ti₀.₆Nd₀.₄O₁.₈ on InGaP₂", "family": "amorphous insulators on silicon, germanium and other cubic channels", "design": {"channel": "InGaP2", "host": "Ti", "guest": "Nd", "share": 0.4, "nitrogen": 0}, "what": "one cell of amorphous Ti₀.₆Nd₀.₄O₁.₈", "formula": "Nd14Ti21O63", "method": "Quenched from the melt with the learned potential PET-MAD, which also gave the vibrations, and relaxed with its cell in r²SCAN (our DFT code). The gap with vibrations is from one snapshot, so its difference from the gap at rest is noisy. A gap is at Γ. It passes over one filled level for every 20 anions, and up to as many empty ones that are spread over fewer than ten atoms. The optical permittivity is from r²SCAN in VASP.", "check_against_measurements": {"summary": "This method failed its check, against internal photoemission from one group on 12 channels and photoemission from seven groups on silicon. Between channels, a change in the insulator's conduction edge over the channel's valence edge was 0.68 eV off (root mean square), where 0.5 was allowed and predicting no change gives 0.70. A change of insulator was 0.69 eV off for electrons, against 0.64, and 0.87 for holes, against 0.92. Without silica, both were about twice as far off as predicting no change. Against internal photoemission, the conduction edges of insulators other than silica lay 0.5 eV too low on silicon, on average, and 0.5 eV too high on germanium. Barriers for holes were 0.7 eV too high on average, and Al₂O₃'s and HfO₂'s on silicon 0.9 to 2.3 eV too high. Nine of the alloy channels weren't compared, SiGe among them. The channel's gap, which the barrier for electrons subtracts, is unchecked, as are the density, the permittivity and the bonds.", "properties": {}}, "known_limit": "Where our DFT code holds a lanthanide's 4f shell in the core, it uses pslibrary's PAW files with an added f projector. That projector was set by agreement with VASP, so a repeat in VASP isn't wholly independent.", "caveats": ["The learned potential treated Nd as La. DFT has Nd with its 4f shell in the core, so the edges leave out any 4f levels.", "By our own rule, a cell is partly crystallised if its cations' strongest Bragg peak is over half a perfect crystal's. Glassy ones have 0.15 to 0.4 of it, and some lie between.", "The hybrid's gaps of these glasses can miss those of real films by about 2 eV either way. Silica's is 9.9 eV against a measured 8.9 (Afanas'ev and Stesmans, 2000)."], "quench_ps": 14.4, "partly_crystallised": false, "density_g_cm3": 5.094, "optical_permittivity_zz": 4.535, "gap_ev": {"r2scan": 3.486, "hse06": 5.013, "dielectric_dependent_pbe0": 5.49, "dielectric_dependent_pbe0_with_vibrations": 5.049}, "cations": {"Nd": {"anions_around": 7.929, "median_bond_angstrom": 2.464}, "Ti": {"anions_around": 5.286, "median_bond_angstrom": 1.907}}, "largest_force_left_ev_angstrom": 0.02, "structure_from_learned_potential": {"lattice_angstrom": [[11.124, 0.0, 0.0], [0.0, 11.124, 0.0], [0.0, 0.0, 11.124]], "sites_fractional": [["O", 0.998, 0.7022, 0.9885], ["Nd", 0.4089, 0.9374, 0.665], ["Nd", 0.1218, 0.3049, 0.9682], ["O", 0.4547, 0.9163, 0.272], ["Ti", 0.8334, 0.0596, 0.1625], ["Ti", 0.7458, 0.4603, 0.4925], ["O", 0.1563, 0.0401, 0.6332], ["O", 0.1236, 0.2445, 0.4213], ["Ti", 0.7188, 0.6361, 0.2292], ["O", 0.1397, 0.5252, 0.5637], ["O", 0.1718, 0.7399, 0.174], ["O", 0.0431, 0.9275, 0.8808], ["O", 0.1913, 0.3757, 0.7531], ["O", 0.5754, 0.5447, 0.5425], ["Ti", 0.221, 0.2553, 0.2942], ["Ti", 0.6853, 0.9366, 0.8019], ["O", 0.6945, 0.0707, 0.4282], ["O", 0.8641, 0.5948, 0.1657], ["O", 0.3548, 0.6544, 0.3395], ["Nd", 0.7672, 0.307, 0.8187], ["O", 0.3047, 0.8938, 0.4732], ["Ti", 0.0229, 0.6256, 0.4899], ["O", 0.7792, 0.4693, 0.6602], ["O", 0.2655, 0.8964, 0.8077], ["O", 0.0842, 0.5873, 0.3296], ["O", 0.3113, 0.1314, 0.7685], ["O", 0.7588, 0.6969, 0.5719], ["O", 0.539, 0.3853, 0.1661], ["O", 0.9092, 0.0665, 0.5256], ["Ti", 0.4079, 0.8114, 0.3831], ["O", 0.0363, 0.1568, 0.8272], ["Ti", 0.8739, 0.797, 0.9215], ["O", 0.3294, 0.5874, 0.0906], ["Ti", 0.2844, 0.0405, 0.1156], ["O", 0.7926, 0.063, 0.8306], ["O", 0.4653, 0.1312, 0.5717], ["O", 0.9834, 0.4573, 0.854], ["Ti", 0.7944, 0.1767, 0.5016], ["Nd", 0.4601, 0.449, 0.3808], ["O", 0.3222, 0.8943, 0.0662], ["O", 0.89, 0.5445, 0.4424], ["Ti", 0.1058, 0.5168, 0.729], ["Nd", 0.5358, 0.8901, 0.073], ["O", 0.7678, 0.773, 0.2944], ["Ti", 0.1721, 0.0303, 0.7993], ["Ti", 0.9387, 0.0544, 0.9114], ["O", 0.621, 0.3217, 0.4653], ["Nd", 0.9667, 0.4062, 0.2741], ["O", 0.7741, 0.2322, 0.2154], ["O", 0.8437, 0.8212, 0.765], ["Ti", 0.812, 0.6349, 0.7125], ["Ti", 0.6069, 0.6605, 0.9247], ["O", 0.7163, 0.2049, 0.6437], ["O", 0.9229, 0.989, 0.2793], ["O", 0.5524, 0.3179, 0.7655], ["O", 0.6938, 0.8262, 0.9337], ["Ti", 0.4303, 0.4635, 0.0596], ["Nd", 0.9762, 0.7778, 0.213], ["O", 0.267, 0.4321, 0.2699], ["Ti", 0.9316, 0.5374, 0.9952], ["O", 0.8057, 0.6313, 0.897], ["O", 0.5425, 0.9962, 0.8571], ["Ti", 0.6929, 0.3246, 0.1094], ["O", 0.4362, 0.1035, 0.1112], ["Nd", 0.2449, 0.247, 0.6006], ["O", 0.8791, 0.9207, 0.0442], ["Ti", 0.5481, 0.2634, 0.606], ["Nd", 0.784, 0.8848, 0.4744], ["O", 0.0042, 0.7903, 0.4485], ["Nd", 0.5299, 0.1151, 0.3144], ["Nd", 0.099, 0.9985, 0.4388], ["Nd", 0.2225, 0.7492, 0.9569], ["O", 0.6796, 0.5154, 0.3345], ["O", 0.4263, 0.7115, 0.6478], ["O", 0.9733, 0.6279, 0.67], ["O", 0.4107, 0.3745, 0.5842], ["Nd", 0.4502, 0.1854, 0.9118], ["O", 0.6284, 0.641, 0.7566], ["O", 0.9213, 0.1518, 0.0418], ["Ti", 0.5793, 0.6994, 0.5941], ["O", 0.6511, 0.2368, 0.9848], ["O", 0.6149, 0.6685, 0.1062], ["O", 0.4696, 0.7353, 0.9176], ["O", 0.219, 0.1076, 0.9833], ["Nd", 0.4167, 0.5179, 0.7409], ["O", 0.219, 0.6055, 0.7995], ["O", 0.8067, 0.4133, 0.0287], ["O", 0.3775, 0.2488, 0.3614], ["O", 0.2213, 0.0775, 0.266], ["O", 0.3381, 0.356, 0.9863], ["O", 0.0546, 0.484, 0.0832], ["O", 0.5556, 0.797, 0.4551], ["Ti", 0.2335, 0.5993, 0.2398], ["O", 0.106, 0.276, 0.1779], ["O", 0.6796, 0.0152, 0.1691], ["O", 0.8491, 0.3274, 0.4499], ["O", 0.6296, 0.8893, 0.6567], ["O", 0.5311, 0.5031, 0.9362]]}, "structure_after_r2scan": {"lattice_angstrom": [[10.859, 0.095, 0.059], [0.095, 10.932, 0.214], [0.059, 0.214, 11.079]], "sites_fractional": [["O", 0.0071, 0.706, 0.9895], ["Nd", 0.4084, 0.9247, 0.6509], ["Nd", 0.1302, 0.2989, 0.9536], ["O", 0.4531, 0.9304, 0.2629], ["Ti", 0.8263, 0.0606, 0.1646], ["Ti", 0.7552, 0.4547, 0.4952], ["O", 0.1708, 0.0577, 0.6234], ["O", 0.1272, 0.2739, 0.4111], ["Ti", 0.7248, 0.6329, 0.2309], ["O", 0.1506, 0.5179, 0.5613], ["O", 0.18, 0.7546, 0.1755], ["O", 0.0287, 0.9192, 0.8577], ["O", 0.2111, 0.3906, 0.755], ["O", 0.5879, 0.5414, 0.5336], ["Ti", 0.2329, 0.2443, 0.2911], ["Ti", 0.6857, 0.9377, 0.8011], ["O", 0.6677, 0.0702, 0.4319], ["O", 0.8746, 0.5923, 0.1658], ["O", 0.371, 0.6533, 0.3281], ["Nd", 0.7954, 0.2962, 0.8203], ["O", 0.2975, 0.8874, 0.4719], ["Ti", 0.0333, 0.6186, 0.4836], ["O", 0.7936, 0.458, 0.658], ["O", 0.2702, 0.9117, 0.8041], ["O", 0.1025, 0.5713, 0.3227], ["O", 0.2573, 0.1656, 0.817], ["O", 0.7588, 0.6967, 0.5695], ["O", 0.5344, 0.3578, 0.1797], ["O", 0.8958, 0.0548, 0.5225], ["Ti", 0.4074, 0.8174, 0.3733], ["O", 0.007, 0.1768, 0.821], ["Ti", 0.8881, 0.807, 0.9117], ["O", 0.3262, 0.597, 0.0718], ["Ti", 0.256, 0.0394, 0.1159], ["O", 0.7991, 0.052, 0.8481], ["O", 0.4447, 0.1456, 0.6505], ["O", 0.9889, 0.4524, 0.8507], ["Ti", 0.7768, 0.1731, 0.5033], ["Nd", 0.4709, 0.4446, 0.3837], ["O", 0.3268, 0.9078, 0.0538], ["O", 0.8981, 0.5398, 0.4347], ["Ti", 0.1096, 0.525, 0.7307], ["Nd", 0.5358, 0.8802, 0.0663], ["O", 0.7694, 0.7693, 0.2984], ["Ti", 0.1599, 0.0361, 0.7885], ["Ti", 0.9489, 0.0588, 0.9316], ["O", 0.627, 0.3143, 0.4753], ["Nd", 0.9813, 0.4006, 0.2761], ["O", 0.7499, 0.2212, 0.2185], ["O", 0.8407, 0.816, 0.7514], ["Ti", 0.8157, 0.6391, 0.7142], ["Ti", 0.613, 0.6483, 0.931], ["O", 0.7151, 0.1939, 0.6569], ["O", 0.918, 0.9858, 0.2845], ["O", 0.5587, 0.3355, 0.7751], ["O", 0.7041, 0.8271, 0.9341], ["Ti", 0.4085, 0.4474, 0.0791], ["Nd", 0.9738, 0.7813, 0.2105], ["O", 0.3073, 0.4291, 0.2332], ["Ti", 0.9389, 0.5359, 0.9972], ["O", 0.8162, 0.634, 0.8947], ["O", 0.539, 0.9915, 0.8657], ["Ti", 0.6874, 0.3269, 0.1001], ["O", 0.3836, 0.1438, 0.1005], ["Nd", 0.2447, 0.2643, 0.5973], ["O", 0.8923, 0.9218, 0.0521], ["Ti", 0.5461, 0.2728, 0.6251], ["Nd", 0.7726, 0.8858, 0.4686], ["O", 0.016, 0.7864, 0.4349], ["Nd", 0.5397, 0.1347, 0.279], ["Nd", 0.0922, 0.9884, 0.4429], ["Nd", 0.2233, 0.7603, 0.954], ["O", 0.6808, 0.503, 0.3267], ["O", 0.4234, 0.7017, 0.6553], ["O", 0.9792, 0.63, 0.6569], ["O", 0.4139, 0.3881, 0.5895], ["Nd", 0.4557, 0.1827, 0.8936], ["O", 0.6326, 0.6248, 0.7588], ["O", 0.9043, 0.1657, 0.0485], ["Ti", 0.5786, 0.6889, 0.5969], ["O", 0.6505, 0.2344, 0.9807], ["O", 0.6192, 0.6777, 0.1104], ["O", 0.4736, 0.7291, 0.9134], ["O", 0.1349, 0.0705, 0.0049], ["Nd", 0.4102, 0.5123, 0.7688], ["O", 0.2149, 0.6203, 0.8018], ["O", 0.8132, 0.4139, 0.0268], ["O", 0.3813, 0.2391, 0.3838], ["O", 0.2112, 0.0663, 0.2797], ["O", 0.3409, 0.3654, 0.9631], ["O", 0.0686, 0.4779, 0.0762], ["O", 0.5473, 0.8034, 0.4605], ["Ti", 0.2453, 0.6071, 0.2281], ["O", 0.1268, 0.2726, 0.169], ["O", 0.6714, 0.0088, 0.1557], ["O", 0.8543, 0.3155, 0.4439], ["O", 0.6244, 0.8905, 0.6566], ["O", 0.5428, 0.497, 0.9705]]}, "run_times": ["r²SCAN and HSE06 on the channel's crystal in our DFT code (8 atoms): 85 s on 16 vCPUs (Intel Xeon).", "melt, quench and vibrations of the glass with PET-MAD, 6 runs (98 atoms): 1,600 to 2,170 s each on 4 vCPUs (AMD EPYC).", "r²SCAN relaxation of the glass in our DFT code, 6 runs (98 atoms): 562 to 1,121 s each on 16 vCPUs (Intel Xeon).", "levels of the glass in our DFT code, once with HSE06 and twice with dielectric-dependent PBE0, 6 runs (98 atoms): 408 to 662 s each on 16 vCPUs (Intel Xeon).", "melt and quench of the insulator on the channel with PET-MAD, 10 runs (226 atoms): 522 to 1,366 s each on 16 vCPUs (AMD EPYC, Intel Xeon).", "r²SCAN relaxation of the stack in our DFT code, 10 runs (226 atoms): 330 to 969 s each on 16 vCPUs (AMD EPYC, Intel Xeon)."]}